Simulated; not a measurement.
{"formula": "Ca2PdCu2", "space_group": "Immm", "property": "optical response and colour of a metal", "method": {"name": "r²SCAN", "program": "dft", "known_error": "In our tests on 21 metals, its reflectance near 633 nm missed the measured one by 4 percentage points in the median, but by 19 to 28 in copper, TiN and AuAl₂, and in an earlier test by 38 in VN."}, "notes": ["The spectrum is that of independent particles, without local fields or spin–orbit coupling. The free electrons' damping isn't calculated, but taken as 0.1 eV. The transitions between bands are smeared by 0.1 eV, and their lifetimes, which would smooth peaks and dips, are left out.", "A reflectance is a flat surface's at normal incidence, and the colour is that of its mirror reflection in daylight. They and ε are means over polarisations. The film is free-standing and has that mean ε, and the sunlight is AM1.5G. The sphere is far smaller than the wavelength, and a value for a range is a mean over photon energy. The dip is the lowest clear local minimum from 390 to 750 nm, and its place is only rough.", "r²SCAN puts the filled d bands of Cu too high, so any transitions from them begin too low, in a true metal by some tenths of an eV.", "The lowest plasmon is taken as the first energy at which ε₁ rises through zero with an ε₂ under 2, or under 5 if that zero is sharp. The strongest peak of energy loss can lie far higher. Over 8 eV ε₁ often grazes zero, so the plasmon can be many eV wide, and another zero could have counted. Its energy hasn't been tested against measurement."], "structure": {"cell": {"a": 4.531, "b": 5.016, "c": 8.817}, "sites": [["Ca", "4i", 0, 0, 0.3076], ["Pd", "2b", 0, 0.5, 0.5], ["Cu", "4g", 0, 0.2536, 0]], "relaxed_in": "r²SCAN", "starting_structure": "a calculated one from the Alexandria database"}, "values": {"unscreened_plasma_energy_of_free_electrons_eV": 5.02, "least_unscreened_plasma_energy_over_polarisations_eV": 4.2, "polarisation_of_plasmon_and_onset": "along a", "lowest_plasmon_eV": 8.43, "interband_onset_eV": null, "reflectance_percent": {"450 nm": 48, "550 nm": 46, "633 nm": 57, "650 nm": 58}, "permittivity_at_633_nm": {"ε1": -6.1, "ε2": 8.5}, "dip_in_reflectance": {"wavelength_nm": 520, "reflectance_percent": 44}, "interband_ε2": {"0.5 eV": 34, "0.75 eV": 34, "1 eV": 24, "1.25 eV": 20, "1.5 eV": 14, "2 eV": 7.9, "3 eV": 9.0, "5 eV": 4.3}, "plasmonic_quality_−ε1/ε2_at_633_nm": 0.72, "colour_CIELAB": {"L*": 75, "a*": 8, "b*": 0, "C*": 8}, "sunlight_absorbed_by_an_opaque_piece_percent": 39, "daylight_through_a_10_nm_film_percent": 46, "width_of_hyperbolic_range_eV": 0.0, "absorption_of_a_small_sphere_in_water_um2_per_um3": {"400 to 700 nm": 25, "700 to 1350 nm": 7.8}, "mean_interband_ε2_from_800_to_2500_nm": 25}, "ground_state": {"method": "r²SCAN", "program": "dft", "energy_above_hull_meV_per_atom": 34, "magnetic_order": "none"}, "notes_on_the_results": {"notes": ["The free electrons' plasma energy is 5.02 eV (5.5 along a, 5.2 along b and 4.2 along c). The plasmon is given for light polarised along a, where the crystal conducts best. With the transitions between bands, the lowest plasmon lies at 8.43 eV, where that polarisation's ε₁ rises through zero and ε₂, with the free electrons' part, is 1.2.", "Up to 8 eV, the mean ε₂ of the transitions between bands has local peaks of 38 at 0.6 eV and 10 at 2.8 eV. For light polarised along a, the ε₂ of the transitions between bands is already over 1 at 0.3 eV, the lowest energy that is looked at, so no onset is given. A clear window, in which it stays under 1 just above the plasmon, is looked for only where the plasmon lies under 5 eV.", "At 633 nm, by axis, ε is −9.1 + 6.7i along a, −10 + 12i along b and 1.1 + 6.6i along c. Depending on the polarisation, it reflects 71% along a, 67% along b and 32% along c, a contrast of 39 points.", "The absorption of a small sphere of it in water has no strong, clear peak between 0.5 and 5 eV, but rises to 113 μm² per μm³ by 5 eV. The sphere's plasmon needs ε₁ near −3.5 and a small ε₂.", "From 1.57 eV to 2.98 eV, ε₁ is negative for one polarisation and positive for another, and that is the widest of several such stretches. But to count as hyperbolic it has to be larger in size than ε₂ in both, and no such range is 0.05 eV wide. Within that stretch it comes nearest at 2.27 eV, where ε is −5.1 + 7.3i along a, −5.1 + 9.6i along b and 3.9 + 5.5i along c."]}, "run_times": {"this_property": ["r²SCAN single point with independent-particle optics (5 atoms, 600 k-points, 84 bands, k·p interpolation between the k-points): 62 s on 4 vCPUs (AMD EPYC)."]}}